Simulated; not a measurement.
{"material": "AgMg(110) on TiSi₂(111) (C49 structure)", "family": "metal films on silicides and a germanide", "design": {"metal": "AgMg(110)", "substrate": "C49-TiSi2(111)"}, "interface": "AgMg(110) on TiSi₂(111) (C49 structure)", "metal_structure": "caesium chloride", "model": "A clean film on a clean face, at 0 K. It is strained to a common cell with at least six of its atoms to a layer, and never to a smaller one or a multiple of that, even where the two lattices match, so it usually meets the face at many different sites. The work of adhesion is the work to part them, or twice the metal's surface energy if that is less. The contact angle follows from it by the Young–Dupré equation.", "method": "r²SCAN+rVV10 with PAW at 450 eV, in the DFT code. The learned potential PET-MAD searched for the face's reconstruction and the film's placing, and DFT relaxed the lowest that it found, with the ceramic's lower half held and the film's outer layers rigid. There is no dipole correction. Each material's crystal and surface energy, and an insulator's band edges, were calculated once beforehand, and aren't among this design's timed runs.", "check_against_measurements": {"summary": "No measurement of wetting was found for these crystals, so the values are unchecked. On insulating oxides and halides, the same method's changes were 0.73 J/m² off, against 0.84 for predicting none.", "properties": {}}, "warnings": ["The film is perfectly ordered, and none of its elements is let gather at a face. Its contact angle is only formal."], "work_of_adhesion_J_per_m2": 1.73, "work_to_part_J_per_m2": 1.73, "work_to_part_before_sides_relax_J_per_m2": 1.93, "work_to_part_by_PET_MAD_J_per_m2": 1.52, "given_back_as_sides_relax_J_per_m2": {"film": 0.13, "ceramic": 0.07}, "contact_angle_degrees": 54, "metal_surface_energy_J_per_m2": 1.09, "ceramic_surface_energy_mean_of_both_faces_J_per_m2": 1.95, "first_layer_above_highest_ceramic_atom_angstrom": 2.01, "first_layer_to_nearest_ceramic_atom": {"Ag–Si": {"least_angstrom": 2.56, "mean_angstrom": 2.64, "film_atoms": 7, "film_atoms_near_the_least": 7, "near_means_within_angstrom": 0.35}, "Ag–Ti": {"least_angstrom": 3.11, "mean_angstrom": 3.57, "film_atoms": 7, "film_atoms_near_the_least": 4, "near_means_within_angstrom": 0.35}, "Mg–Si": {"least_angstrom": 2.6, "mean_angstrom": 2.76, "film_atoms": 7, "film_atoms_near_the_least": 6, "near_means_within_angstrom": 0.35}, "Mg–Ti": {"least_angstrom": 3.08, "mean_angstrom": 3.48, "film_atoms": 7, "film_atoms_near_the_least": 3, "near_means_within_angstrom": 0.35}}, "in_the_top_angstrom_of_a_cell_of_the_bare_face": "3 Si and 1 Ti", "area_angstrom2": 102.9, "film_principal_strains": [0.0243, -0.0608], "angle_as_laid_between_film_shortest_in_plane_bond_and_face_shortest_repeat_degrees": 10.0, "k_mesh": [3, 3, 1], "crystals": ["TiSi₂ is indexed in Cmcm, with a = 3.521 Å, b = 13.469 Å, c = 3.562 Å, as DFT relaxed it. It started from the Materials Project's entry mp-1077503, which PET-MAD relaxed first.", "AgMg is indexed in Pm-3m, with a = 3.288 Å, as DFT relaxed it. It started from the Crystallography Open Database's entry 1509456, which PET-MAD relaxed first."], "structure_relaxed_by_PET_MAD": {"cell_angstrom": [[-7.852, -4.929, 0.0], [5.179, -9.859, 0.0], [0.0, 0.0, 29.158]], "elements": ["Si", "Si", "Si", "Ti", "Ti", "Ti", "Ti", "Ti", "Ti", "Si", "Si", "Si", "Si", "Si", "Si", "Si", "Si", "Si", "Si", "Si", "Si", "Ti", "Ti", "Ti", "Ti", "Ti", "Ti", "Si", "Si", "Si", "Si", "Si", "Si", "Si", "Si", "Si", "Si", "Si", "Si", "Ti", "Ti", "Ti", "Ti", "Ti", "Ti", "Si", "Si", "Si", "Si", "Si", "Si", "Si", "Si", "Si", "Si", "Si", "Si", "Ti", "Ti", "Ti", "Ti", "Ti", "Ti", "Si", "Si", "Si", "Si", "Si", "Si", "Si", "Si", "Si", "Mg", "Mg", "Mg", "Mg", "Mg", "Mg", "Mg", "Ag", "Ag", "Ag", "Ag", "Ag", "Ag", "Ag", "Mg", "Mg", "Mg", "Mg", "Mg", "Mg", "Mg", "Ag", "Ag", "Ag", "Ag", "Ag", "Ag", "Ag", "Mg", "Mg", "Mg", "Mg", "Mg", "Mg", "Mg", "Ag", "Ag", "Ag", "Ag", "Ag", "Ag", "Ag", "Mg", "Mg", "Mg", "Mg", "Mg", "Mg", "Mg", "Ag", "Ag", "Ag", "Ag", "Ag", "Ag", "Ag"], "positions_angstrom": [[-0.228, -1.939, 5.5], [-2.01, -11.797, 5.5], [-1.119, -6.868, 5.5], [-2.115, -9.245, 5.846], [-1.224, -4.316, 5.846], [4.846, -9.245, 5.846], [-5.698, -6.085, 6.572], [0.372, -11.014, 6.572], [1.263, -6.085, 6.572], [1.278, -3.538, 6.356], [-0.504, -13.396, 6.356], [0.387, -8.467, 6.356], [-3.274, -5.237, 7.154], [2.796, -10.166, 7.154], [-4.165, -10.166, 7.154], [-3.721, -7.691, 7.19], [-2.83, -2.762, 7.19], [3.24, -7.691, 7.19], [-0.238, -4.496, 8.098], [-2.019, -14.354, 8.098], [-1.128, -9.425, 8.098], [-1.303, -6.878, 8.179], [-0.412, -1.949, 8.179], [-2.194, -11.807, 8.179], [-5.633, -8.614, 8.912], [-4.742, -3.685, 8.912], [1.328, -8.614, 8.912], [-5.685, -6.065, 9.05], [0.385, -10.994, 9.05], [1.276, -6.065, 9.05], [-3.253, -7.779, 9.744], [-2.362, -2.85, 9.744], [3.708, -7.779, 9.744], [-2.817, -5.313, 9.746], [3.253, -10.242, 9.746], [-3.708, -10.242, 9.746], [0.558, -2.105, 10.544], [-1.222, -11.974, 10.501], [-0.334, -7.032, 10.541], [-0.444, -4.472, 10.683], [-2.22, -14.336, 10.675], [-1.321, -9.404, 10.669], [-4.736, -6.254, 11.399], [1.336, -11.173, 11.409], [2.229, -6.242, 11.404], [-5.824, -8.622, 11.518], [-4.926, -3.703, 11.492], [1.146, -8.613, 11.51], [-2.391, -5.405, 12.194], [3.687, -10.332, 12.196], [-3.254, -10.341, 12.174], [-2.827, -7.861, 12.187], [-1.947, -2.928, 12.208], [-3.725, -12.791, 12.159], [0.484, -4.621, 13.258], [-6.453, -4.629, 13.268], [-0.345, -9.579, 13.259], [0.452, -2.068, 13.096], [-1.292, -11.969, 12.976], [-0.45, -7.009, 13.09], [-4.689, -8.837, 13.753], [-3.86, -3.877, 13.774], [2.24, -8.766, 13.782], [-4.931, -6.292, 14.195], [1.215, -11.187, 14.218], [2.012, -6.214, 14.2], [-2.396, -7.993, 14.589], [-1.466, -3.014, 14.642], [-3.273, -12.768, 14.506], [-1.878, -5.428, 14.607], [4.21, -10.328, 14.598], [-2.527, -10.396, 14.542], [-3.934, -5.264, 16.548], [-1.239, -1.654, 16.998], [-1.23, -12.644, 16.23], [-1.375, -7.137, 16.829], [1.174, -3.879, 16.105], [1.209, -9.642, 16.545], [-4.163, -10.822, 16.569], [-4.08, -8.013, 16.714], [-1.362, -4.385, 16.952], [-6.592, -5.776, 16.308], [-1.55, -9.902, 16.886], [1.248, -6.919, 16.567], [-3.787, -2.545, 16.627], [3.904, -8.734, 16.809], [-5.359, -6.855, 18.922], [-2.708, -3.346, 19.121], [0.014, 0.08, 19.054], [-2.754, -8.988, 19.11], [-0.031, -5.629, 19.034], [-0.069, -11.194, 18.979], [2.544, -7.57, 19.021], [-2.754, -6.145, 18.991], [0.002, -2.858, 19.049], [-5.304, -4.069, 18.709], [-0.04, -8.427, 18.902], [2.481, -4.728, 18.823], [2.501, -10.353, 18.994], [-2.668, -11.878, 18.841], [-3.987, -5.167, 21.333], [-1.362, -1.646, 21.333], [-1.409, -12.913, 21.333], [-1.385, -7.28, 21.333], [1.24, -3.759, 21.333], [1.216, -9.392, 21.333], [-4.01, -10.8, 21.333], [-3.998, -7.984, 21.334], [-1.374, -4.463, 21.334], [-6.6, -5.871, 21.334], [-1.397, -10.096, 21.334], [1.228, -6.575, 21.334], [-3.975, -2.35, 21.334], [3.83, -8.688, 21.334], [-5.299, -6.927, 23.658], [-2.674, -3.406, 23.658], [-0.049, 0.114, 23.658], [-2.698, -9.04, 23.658], [-0.073, -5.519, 23.658], [-0.096, -11.152, 23.658], [2.529, -7.632, 23.658], [-2.686, -6.223, 23.658], [-0.061, -2.702, 23.658], [-5.288, -4.111, 23.658], [-0.084, -8.336, 23.658], [2.541, -4.815, 23.658], [2.517, -10.448, 23.658], [-2.71, -11.857, 23.658]]}, "structure_relaxed_by_DFT": {"cell_angstrom": [[-7.852, -4.929, 0.0], [5.179, -9.859, 0.0], [0.0, 0.0, 29.158]], "elements": ["Si", "Si", "Si", "Ti", "Ti", "Ti", "Ti", "Ti", "Ti", "Si", "Si", "Si", "Si", "Si", "Si", "Si", "Si", "Si", "Si", "Si", "Si", "Ti", "Ti", "Ti", "Ti", "Ti", "Ti", "Si", "Si", "Si", "Si", "Si", "Si", "Si", "Si", "Si", "Si", "Si", "Si", "Ti", "Ti", "Ti", "Ti", "Ti", "Ti", "Si", "Si", "Si", "Si", "Si", "Si", "Si", "Si", "Si", "Si", "Si", "Si", "Ti", "Ti", "Ti", "Ti", "Ti", "Ti", "Si", "Si", "Si", "Si", "Si", "Si", "Si", "Si", "Si", "Mg", "Mg", "Mg", "Mg", "Mg", "Mg", "Mg", "Ag", "Ag", "Ag", "Ag", "Ag", "Ag", "Ag", "Mg", "Mg", "Mg", "Mg", "Mg", "Mg", "Mg", "Ag", "Ag", "Ag", "Ag", "Ag", "Ag", "Ag", "Mg", "Mg", "Mg", "Mg", "Mg", "Mg", "Mg", "Ag", "Ag", "Ag", "Ag", "Ag", "Ag", "Ag", "Mg", "Mg", "Mg", "Mg", "Mg", "Mg", "Mg", "Ag", "Ag", "Ag", "Ag", "Ag", "Ag", "Ag"], "positions_angstrom": [[-0.228, -1.939, 5.5], [-2.01, -11.797, 5.5], [-1.119, -6.868, 5.5], [-2.115, -9.245, 5.846], [-1.224, -4.316, 5.846], [4.846, -9.245, 5.846], [-5.698, -6.085, 6.572], [0.372, -11.014, 6.572], [1.263, -6.085, 6.572], [1.278, -3.538, 6.356], [-0.504, -13.396, 6.356], [0.387, -8.467, 6.356], [-3.274, -5.237, 7.154], [2.796, -10.166, 7.154], [-4.165, -10.166, 7.154], [-3.721, -7.691, 7.19], [-2.83, -2.762, 7.19], [3.24, -7.691, 7.19], [-0.238, -4.496, 8.098], [-2.019, -14.354, 8.098], [-1.128, -9.425, 8.098], [-1.303, -6.878, 8.179], [-0.412, -1.949, 8.179], [-2.194, -11.807, 8.179], [-5.633, -8.614, 8.912], [-4.742, -3.685, 8.912], [1.328, -8.614, 8.912], [-5.685, -6.065, 9.05], [0.385, -10.994, 9.05], [1.276, -6.065, 9.05], [-3.253, -7.779, 9.744], [-2.362, -2.85, 9.744], [3.708, -7.779, 9.744], [-2.817, -5.313, 9.746], [3.253, -10.242, 9.746], [-3.708, -10.242, 9.746], [0.581, -2.118, 10.547], [-1.196, -11.983, 10.515], [-0.307, -7.046, 10.55], [-0.434, -4.49, 10.679], [-2.21, -14.351, 10.664], [-1.312, -9.419, 10.668], [-4.742, -6.252, 11.406], [1.334, -11.171, 11.414], [2.224, -6.244, 11.418], [-5.806, -8.628, 11.527], [-4.901, -3.706, 11.505], [1.172, -8.617, 11.525], [-2.386, -5.405, 12.196], [3.703, -10.335, 12.2], [-3.246, -10.342, 12.186], [-2.821, -7.866, 12.191], [-1.933, -2.934, 12.202], [-3.703, -12.804, 12.166], [0.523, -4.621, 13.248], [-6.416, -4.626, 13.244], [-0.295, -9.579, 13.255], [0.472, -2.078, 13.097], [-1.264, -11.966, 13.01], [-0.444, -7.012, 13.106], [-4.692, -8.848, 13.788], [-3.841, -3.883, 13.803], [2.264, -8.778, 13.811], [-4.924, -6.27, 14.168], [1.26, -11.171, 14.201], [1.998, -6.22, 14.186], [-2.41, -7.992, 14.6], [-1.446, -3.015, 14.638], [-3.236, -12.774, 14.517], [-1.861, -5.45, 14.617], [4.268, -10.351, 14.612], [-2.5, -10.407, 14.58], [-3.938, -5.261, 16.578], [-1.295, -1.652, 16.986], [-1.29, -12.839, 16.378], [-1.378, -7.178, 16.845], [1.184, -3.975, 16.192], [1.172, -9.635, 16.559], [-4.159, -10.837, 16.572], [-4.071, -8.023, 16.731], [-1.377, -4.402, 16.935], [-6.525, -6.028, 16.394], [-1.533, -9.989, 16.92], [1.247, -6.932, 16.552], [-3.844, -2.541, 16.613], [3.83, -8.741, 16.782], [-5.328, -6.9, 18.952], [-2.692, -3.338, 19.113], [0.017, 0.069, 19.013], [-2.758, -8.997, 19.113], [-0.018, -5.632, 19.02], [-0.07, -11.223, 18.98], [2.523, -7.589, 19.012], [-2.73, -6.154, 19.024], [0.023, -2.859, 19.015], [-5.268, -4.112, 18.82], [-0.059, -8.444, 18.94], [2.495, -4.762, 18.837], [2.493, -10.359, 19.015], [-2.694, -11.893, 18.881], [-3.978, -5.164, 21.341], [-1.352, -1.643, 21.341], [-1.4, -12.91, 21.341], [-1.376, -7.276, 21.341], [1.249, -3.756, 21.341], [1.226, -9.389, 21.341], [-4.001, -10.797, 21.341], [-3.989, -7.981, 21.341], [-1.364, -4.46, 21.341], [-6.591, -5.868, 21.341], [-1.388, -10.093, 21.341], [1.237, -6.572, 21.341], [-3.966, -2.347, 21.341], [3.839, -8.685, 21.341], [-5.29, -6.924, 23.665], [-2.665, -3.403, 23.665], [-0.04, 0.118, 23.665], [-2.689, -9.037, 23.665], [-0.064, -5.516, 23.665], [-0.087, -11.149, 23.665], [2.538, -7.628, 23.665], [-2.677, -6.22, 23.665], [-0.052, -2.699, 23.665], [-5.278, -4.108, 23.665], [-0.075, -8.333, 23.665], [2.55, -4.812, 23.665], [2.526, -10.445, 23.665], [-2.7, -11.854, 23.665]]}, "run_times": ["search of a film's placings with PET-MAD (128 atoms): 147 s on 16 vCPUs (AMD EPYC).", "r²SCAN+rVV10 relaxation of a slab, 5 runs (56 to 128 atoms): 76 to 382 s each on 16 vCPUs (AMD EPYC, Intel Xeon)."]}